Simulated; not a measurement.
{"film": "amorphous SiO₂ with one OH group to six Si", "guest": "Sr", "method": "Plane-wave PAW DFT in our DFT code, at Γ, in fixed periodic cells with one added atom of the guest. Many starts were proposed by a learned potential, and r²SCAN found every structure here, with a cutoff of 330 eV, coarse grids and a held total spin. Energies are single points at those structures, with a free spin and the program's search for lower electronic states, in r²SCAN, r²SCAN+rVV10 and PBEsol at 570 eV, and in HSE06 and DD-PBE0 at 510 eV. (The cutoffs are smooth, and the program's warnings quote their upper ends, 10% higher.) Another method may prefer another site, spin or path than r²SCAN's. DD-PBE0 is PBE0 with 1/ε∞ of exact exchange, here 0.47. A full shell with a wide gap was tested for a magnetic state only in r²SCAN. There is no spin–orbit coupling, and no thermal or zero-point term. A cell's highest filled and lowest empty Kohn–Sham levels are given where they lie at the guest, shifted for its images, which can put them outside the gap.", "cells": "The film is modelled by 5 periodic cells, with no surface, which were chosen from 12 for a low energy and a wide gap. Each was built from chosen groups, with no dangling bond, by Wooten, Winer and Weaire's bond switching on our own rough springs, at a chosen 2.15 g/cm³, so its chemistry is assumed, and a deposited film has more defects. The learned potential PET-MAD-S 1.6 then relaxed each, with or without a brief anneal, and kept whichever of 60 or more local disturbances lowered it, and r²SCAN+rVV10 relaxed it to zero stress. This record uses 3 of them.", "check_against_measurements": "We found no measured energy of solution or charge level to check these against. Ten ions' bonds in silica, two silicate glasses and As₂Se₃ were a mean of 3.7% from those in X-ray absorption, and mostly too long, which missed our mark of 3%. The measured ions have compensating charges nearby, which these lack, and six are in a glass of another composition.", "known_errors": "Cells scatter by a median 0.14 eV, and in 10 trials another seed's first search moved the stablest energy by a mean of 0.15 eV (each about 6% of a typical one), and at worst by 0.65 eV. In cells four times as large, 9 energies at charge +1 moved by a mean of 0.02 eV (about 1%), 16 at +2 by 0.10 eV (2%), and 10 at higher charges by 0.25 eV (5%), and at worst by 0.53 eV. About a tenth of charged sites have a potential that is centred away from the guest, and can be further off. VASP's r²SCAN, at the same structures, differed from 21 energies of solution by a mean of 0.04 eV (1.5%). A search twice as hard found a site over 0.1 eV lower for 16 of 81 charges, and ended that much higher for 3. Real films have rarer and deeper sites, and other defects, than a few small cells do, and their density may differ.", "film_alone": {"atoms_in_a_cell": {"Si": 36, "O": 75, "H": 6}, "density_g_per_cm3": 2.2, "r²SCAN_permittivity_at_Γ_as_a_median_of_three_cells": {"static": 3.94, "optical": 2.13}, "gap_at_Γ_eV": {"r²SCAN": 6.36, "r²SCAN+rVV10": 6.23, "PBEsol": 5.64, "HSE06": 7.5, "DD-PBE0": 10.59}}, "definitions": "An energy of solution is that of moving one atom from its own crystal (fcc Sr, relaxed in each semilocal method on a dense mesh), or from the vacuum, to the lowest site found in a cell. Any electrons go to or from the middle of that method's gap. A real contact sets another Fermi level, and each eV higher adds the charge × 1 eV, so a negative energy needn't mean that the metal dissolves. A charge is the whole cell's, and needn't be the guest's oxidation state. Its images are corrected by Kumagai and Oba's scheme. Charges from 0 to +2 were tried. A learned potential relaxed over 100 starts in a cell, in its voids and its bonds, and at each charge r²SCAN relaxed the lowest few and some others. The guest replaces no atom, so a slow reaction with the film could end lower. A charge has values only if r²SCAN leaves no loose electron, hole or spin in the film in at least half of the cells, though the film's own bonds may take up or give a pair of electrons. A level under 0 or over the gap lies in a band. Two of the film's atoms count as bonded up to 0.33 Å over their covalent radii's sum, unless both are Si, Ge, B or P and they share two or more N, O or C neighbours. A bond is listed as broken or made only if their distance also changes by over 0.5 Å, and a metal's contacts with metals, Si or Ge aren't listed.", "stablest_charge_at_mid-gap": {"r²SCAN": "+2", "r²SCAN+rVV10": "+2", "PBEsol": "+2", "HSE06": "+2", "DD-PBE0": "+2"}, "its_mean_energy_of_solution_eV": {"from_its_crystal": {"r²SCAN": -3.2, "r²SCAN+rVV10": -3.47, "PBEsol": -2.96}, "from_the_free_atom": {"r²SCAN": -5.03, "r²SCAN+rVV10": -5.45, "PBEsol": -4.77, "HSE06": -5.13, "DD-PBE0": -6.05}}, "mean_charge_levels_over_the_valence_edge_eV": {"r²SCAN": {"+2/0": 3.39}, "r²SCAN+rVV10": {"+2/0": 3.37}, "PBEsol": {"+2/0": 3.09}, "HSE06": {"+2/0": 4.38}, "DD-PBE0": {"+2/0": 6.38}}, "methods_agree_on": {"the_stablest_charge": true, "the_sign_from_its_crystal": true, "the_sign_from_the_free_atom": true}, "by_charge": {"0": {"mean_from_its_crystal_eV": {"r²SCAN": -2.79, "r²SCAN+rVV10": -2.97, "PBEsol": -2.41}, "mean_from_the_free_atom_eV": {"r²SCAN": -4.62, "r²SCAN+rVV10": -4.95, "PBEsol": -4.22, "HSE06": -3.87, "DD-PBE0": -3.88}, "r²SCAN_lowest_sites": {"cell 1": {"from_its_crystal_eV": -2.35, "film's_bonds_changed": {"broken": {"O–H": 1}, "made": {"Si–H": 1, "Si–O": 1}}, "neighbours_Å": "H 2.32, O 2.38, O 2.58, O 2.66, O 2.67, O 2.70, O 2.73, O 2.88", "guest's_Bader_charge_e": 1.68, "cell's_moment_μB": 0, "highest_filled_level": {"over_the_film's_valence_edge_eV": 1.11, "share_on_the_guest": 0.02}, "atoms_within_3.6_Å_of_the_guest_xyz": "H 0.53 0.55 -2.19; O 0.93 -1.47 1.62; O 0.45 -2.51 -0.38; O -2.59 -0.61 -0.11; O 2.37 0.76 -0.94; O -0.33 2.50 0.98; O 1.29 0.91 2.22; O -1.85 -0.12 2.20; Si 1.67 1.61 -2.28; Si 1.69 -0.60 2.72; Si 0.60 2.37 2.33; Si 1.40 -3.06 1.01; Si -3.23 -0.44 1.40; Si -2.84 -1.57 -1.42; Si -0.34 -3.17 -1.63"}, "cell 2": {"from_its_crystal_eV": -3.09, "film's_bonds_changed": {"broken": {"O–H": 2}, "made": {"H–H": 1}}, "neighbours_Å": "O 2.26, O 2.29, O 2.65, O 2.72, O 2.82", "guest's_Bader_charge_e": 1.68, "cell's_moment_μB": 0, "highest_filled_level": {"over_the_film's_valence_edge_eV": 1.47, "share_on_the_guest": 0.01}, "atoms_within_3.6_Å_of_the_guest_xyz": "O 1.29 -0.44 -1.81; O -1.75 -1.15 -0.91; O -1.61 1.96 -0.78; O 0.53 -2.58 0.68; O 0.03 -0.96 2.65; O -1.23 2.53 1.65; Si -2.00 -1.03 -2.46; H 1.10 2.25 -2.27; O -1.60 0.49 -2.98; Si 0.21 -2.57 2.27; H 0.83 2.87 -1.96"}, "cell 3": {"from_its_crystal_eV": -2.93, "film's_bonds_changed": {"broken": {"O–H": 2}, "made": {"H–H": 1}}, "neighbours_Å": "O 2.24, O 2.26, O 2.75, O 2.85, O 3.04, O 3.06", "guest's_Bader_charge_e": 1.67, "cell's_moment_μB": 0, "highest_filled_level": {"over_the_film's_valence_edge_eV": 1.36, "share_on_the_guest": 0.01}, "atoms_within_3.6_Å_of_the_guest_xyz": "O 1.68 -1.00 1.09; O 0.50 2.10 0.66; O -2.27 -1.39 0.67; O 1.25 0.53 -2.50; O -2.82 0.35 -1.06; O -2.48 1.15 1.37; Si -3.17 -0.01 0.48; O 2.77 1.61 -0.68; Si 1.90 2.68 0.27; H -0.97 2.71 -1.63; O -0.72 0.60 3.18; O -0.82 -0.88 -3.21; O 1.36 -2.04 -2.41; Si 0.80 -0.82 -3.28; H -1.12 2.41 -2.29; H -3.07 1.22 -1.39"}}}, "+1": {"mean_from_its_crystal_eV": {"r²SCAN": -1.56, "r²SCAN+rVV10": -1.82, "PBEsol": -1.34}, "mean_from_the_free_atom_eV": {"r²SCAN": -3.39, "r²SCAN+rVV10": -3.8, "PBEsol": -3.15, "HSE06": -3.02, "DD-PBE0": -3.37}, "r²SCAN_lowest_sites": {"cell 1": {"from_its_crystal_eV": -1.49, "charge_correction_in_that_eV": 0.42, "film's_bonds_changed": {"broken": {"Si–O": 1}}, "neighbours_Å": "O 2.31, O 2.50, O 2.62, O 2.69, O 2.74, O 2.78, O 2.92, O 2.97, O 3.08", "guest's_Bader_charge_e": 1.7, "cell's_moment_μB": 1.0, "guest's_Hirshfeld_moment_μB": 0.01, "atoms_within_3.6_Å_of_the_guest_xyz": "O 0.03 -2.17 0.81; O 1.10 -1.17 -1.92; O 1.58 1.23 1.68; O -0.33 2.60 0.62; O -2.07 0.07 1.80; O -2.71 -0.13 -0.59; O -1.30 -1.93 -1.75; O 2.51 -1.45 0.64; O 2.33 1.32 -1.53; H 2.03 -1.39 -2.08; Si 1.50 -2.70 0.99; Si 0.71 2.62 1.88; Si -2.60 -1.01 -1.96; Si 0.06 -2.26 -2.56; H -2.11 0.31 2.74; Si -3.40 -0.15 0.89; O 0.17 2.36 -2.64"}, "cell 2": {"from_its_crystal_eV": -1.61, "charge_correction_in_that_eV": 0.49, "film's_bonds_changed": {"broken": {"O–H": 1}}, "neighbours_Å": "O 2.27, H 2.53, O 2.58, O 2.66, O 2.75, O 2.79, O 3.02", "guest's_Bader_charge_e": 1.71, "cell's_moment_μB": 1.0, "guest's_Hirshfeld_moment_μB": 0.09, "highest_filled_level": {"over_the_film's_valence_edge_eV": 0.89, "share_on_the_guest": 0.01}, "lowest_empty_level": {"over_the_film's_valence_edge_eV": 4.12, "share_on_the_guest": 0.05}, "atoms_within_3.6_Å_of_the_guest_xyz": "O 1.04 -0.59 -1.93; H 1.30 1.43 -1.64; O -1.97 -1.32 -1.04; O -1.77 1.80 -0.85; O 0.36 -2.66 0.56; O -0.13 -1.08 2.57; O -1.36 2.19 1.58; H -2.55 -1.93 -0.58; Si 0.08 -2.69 2.17; O -1.72 0.34 -3.01; Si -2.40 2.64 0.40"}, "cell 3": {"from_its_crystal_eV": -1.59, "charge_correction_in_that_eV": 0.51, "film's_bonds_changed": "none", "neighbours_Å": "O 2.54, O 2.59, O 2.75, O 2.79, O 2.84, O 2.94, O 3.20", "guest's_Bader_charge_e": 1.45, "cell's_moment_μB": 1.0, "guest's_Hirshfeld_moment_μB": 0.31, "atoms_within_3.6_Å_of_the_guest_xyz": "O 1.96 -1.16 1.13; O -1.09 -2.30 -0.44; O -1.01 -1.64 1.97; O 0.21 2.62 -0.93; O -1.68 2.20 0.65; O 2.82 0.78 -0.19; H -0.65 -2.88 -1.09; O -2.90 0.71 -1.16; H 2.06 -1.98 1.64; Si -0.45 3.25 0.44; Si -1.54 -2.89 1.03; Si 3.40 -0.45 0.74; O 0.54 3.05 1.72"}}}, "+2": {"mean_from_its_crystal_eV": {"r²SCAN": -3.2, "r²SCAN+rVV10": -3.47, "PBEsol": -2.96}, "mean_from_the_free_atom_eV": {"r²SCAN": -5.03, "r²SCAN+rVV10": -5.45, "PBEsol": -4.77, "HSE06": -5.13, "DD-PBE0": -6.05}, "r²SCAN_lowest_sites": {"cell 1": {"from_its_crystal_eV": -3.15, "charge_correction_in_that_eV": 1.66, "film's_bonds_changed": "none", "neighbours_Å": "O 2.47, O 2.55, O 2.61, O 2.62, O 2.62, O 2.66, O 2.67, O 2.83, O 2.96", "guest's_Bader_charge_e": 1.71, "cell's_moment_μB": 0, "atoms_within_3.6_Å_of_the_guest_xyz": "O 1.17 -1.79 -1.24; O 1.39 0.83 1.97; O -0.38 2.36 1.05; O 1.28 -1.66 1.56; O -2.59 -0.41 -0.16; O 2.27 0.91 -1.04; O -1.60 -0.21 2.13; O 0.11 1.91 -2.09; O -1.28 -2.37 -1.22; H 2.09 -2.03 -1.44; Si 0.62 2.22 2.33; Si -2.58 -1.43 -1.45; Si 1.92 -0.56 2.61; Si -3.04 -0.49 1.41; Si 0.09 -2.76 -2.01; Si 1.74 1.86 -2.28; H -1.64 -0.03 3.08; O -2.29 -0.51 -2.72"}, "cell 2": {"from_its_crystal_eV": -3.25, "charge_correction_in_that_eV": 1.72, "film's_bonds_changed": "none", "neighbours_Å": "O 2.55, O 2.61, O 2.63, O 2.64, O 2.72, O 2.82", "guest's_Bader_charge_e": 1.77, "cell's_moment_μB": 0, "atoms_within_3.6_Å_of_the_guest_xyz": "O 1.00 -0.38 -2.32; O -1.94 -1.35 -1.12; O -0.04 -1.09 2.40; O -1.62 1.81 -1.03; O 0.45 -2.66 0.40; H 0.19 -0.10 -2.79; O -1.26 2.10 1.40; H -2.46 -1.99 -0.63; Si 0.18 -2.71 2.02; O -1.58 0.25 -3.06; Si -2.28 2.66 0.23"}, "cell 3": {"from_its_crystal_eV": -3.19, "charge_correction_in_that_eV": 1.75, "film's_bonds_changed": "none", "neighbours_Å": "O 2.51, O 2.57, O 2.64, O 2.74, O 2.81, O 2.89", "guest's_Bader_charge_e": 1.76, "cell's_moment_μB": 0, "atoms_within_3.6_Å_of_the_guest_xyz": "O 1.96 -1.22 0.97; O -0.98 -2.30 -0.60; O -0.99 -1.66 1.79; O -1.65 2.14 0.47; O 0.20 2.57 -1.12; O 2.78 0.69 -0.39; H -0.59 -2.89 -1.27; O -2.86 0.65 -1.32; Si -0.43 3.22 0.25; H 2.07 -2.04 1.48; Si -1.50 -2.92 0.84; O 0.57 3.01 1.51; Si 3.40 -0.51 0.56"}}}}, "notes_on_the_results": {"doubts": ["At charge +1 in cell 1, in r²SCAN, r²SCAN+rVV10, PBEsol, HSE06 and DD-PBE0, much of the spin lies in the film, away from the guest."]}, "run_times": ["the guest's starting places, by geometry alone, 3 runs: 9 to 14 s each on 4 vCPUs (AMD EPYC 9755).", "relaxations with a learned potential, and not DFT, 18 runs (118 atoms): 3 to 39 s each on one shared H100.", "relaxations at each charge, in r²SCAN at the searches' cutoff, in our DFT code, 3 runs (118 atoms): 39 to 63 s each on one H100.", "single points in r²SCAN, then r²SCAN+rVV10, then PBEsol, with the search for lower states, in our DFT code, 12 runs (117 to 118 atoms): 43 to 232 s each on 8 vCPUs (AMD EPYC, AMD EPYC 9755, Intel Xeon).", "single points in HSE06, then DD-PBE0, with the search for lower states, in our DFT code, 3 runs (117 atoms): 13 to 15 s each on one H200.", "single points in HSE06, then DD-PBE0, with the search for lower states, in our DFT code, 9 runs (118 atoms): 15 to 33 s each on one H100.", "relaxations of the film with the guest taken out, in r²SCAN at the searches' cutoff, in our DFT code, 3 runs (117 atoms): 314 to 553 s each on 4 vCPUs (AMD EPYC 9755).", "single points in r²SCAN, with the search for lower states, in our DFT code, 3 runs (117 atoms): 47 to 154 s each on 8 vCPUs (AMD EPYC 9755).", "the free atom in r²SCAN, in our DFT code (1 atoms): 42 s on 8 vCPUs (AMD EPYC).", "the free atom in r²SCAN+rVV10, in our DFT code (1 atoms): 44 s on 8 vCPUs (AMD EPYC).", "the free atom in PBEsol, in our DFT code (1 atoms): 8 s on 8 vCPUs (AMD EPYC).", "the free atom in HSE06, in our DFT code (1 atoms): 36 s on 8 vCPUs (AMD EPYC).", "the free atom in DD-PBE0, in our DFT code (1 atoms): 90 s on 8 vCPUs (AMD EPYC).", "the guest's own crystal, relaxed in r²SCAN, in our DFT code (1 atoms): 41 s on 8 vCPUs (AMD EPYC).", "the guest's own crystal, relaxed in r²SCAN+rVV10, in our DFT code (1 atoms): 44 s on 8 vCPUs (AMD EPYC).", "the guest's own crystal, relaxed in PBEsol, in our DFT code (1 atoms): 12 s on 8 vCPUs (AMD EPYC)."]}